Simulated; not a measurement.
{"formula": "Sc5MgRu4", "space_group": "P4/mmm", "property": "plasma frequency and Fermi velocity", "method": {"name": "r²SCAN", "program": "The DFT code and BoltzTraP2 26.3.1", "known_error": "In our tests on 28 metals, its plasma frequencies missed the measured ones by 13% in the median and were mostly too high, most of all in the magnets Fe and FeSn, at 1.7 and 2.6 times the measured."}, "notes": ["BoltzTraP2 interpolated the bands from 5115 irreducible k-points. The sums over the Fermi surface are at 300 K, without spin–orbit coupling. The plasma frequency is Drude's, unscreened. All electrons are taken to have one mean free path λ, which isn't calculated. Correlations that make electrons heavier are left out."], "values": {"plasma_frequency_eV": 5.08, "rms_fermi_velocity_1e5_m_per_s": 5.58, "resistivity_times_mean_free_path_1e-16_ohm_m2": 11.4, "lowest_plasma_frequency_eV": 5.01, "highest_plasma_frequency_eV": 5.21, "resistivity_times_mean_free_path_along_best_axis_1e-16_ohm_m2": 11.2, "resistivity_times_mean_free_path_along_worst_axis_1e-16_ohm_m2": 11.5}, "structure": {"cell": {"a": 3.221, "c": 17.207}, "sites": [["Sc", "1a", 0, 0, 0], ["Sc", "2g", 0, 0, 0.1833], ["Sc", "2g", 0, 0, 0.3634], ["Mg", "1d", 0.5, 0.5, 0.5], ["Ru", "2h", 0.5, 0.5, 0.0933], ["Ru", "2h", 0.5, 0.5, 0.281]], "relaxed_in": "r²SCAN", "starting_structure": "a calculated one from the Open Quantum Materials Database"}, "ground_state": {"method": "r²SCAN", "program": "dft", "energy_above_hull_meV_per_atom": 1, "magnetic_order": "none"}, "notes_on_the_results": {"notes": ["The plasma frequency is 5.01 eV in the ab plane and 5.21 along c, with a root mean square of 5.08. On their own k-mesh, these sums have 0.57 states per eV and atom at the Fermi level.", "The resistivity times λ is 11.5 × 10⁻¹⁶ Ω m² in the ab plane and 11.2 along c, with a harmonic mean of 11.4."]}, "run_times": {"this_property": ["r²SCAN single point with band energies (10 atoms, 288 k-points, bands at 56 k-points): 20 s on 4 vCPUs (AMD EPYC).", "r²SCAN single point with band energies, 14 runs (10 atoms, 288 k-points): from 11 s (bands at 132 k-points) to 30 s (bands at 1,278 k-points) on 16 vCPUs (AMD EPYC), summing to 5.0 min.", "BoltzTraP2, band interpolation and Boltzmann transport, 5 runs (10 atoms, 11 bands): from 8 s (56 irreducible k-points) to 45 s (1,936 irreducible k-points) on 4 vCPUs (AMD EPYC), summing to 92 s.", "BoltzTraP2, band interpolation and Boltzmann transport (10 atoms, 11 bands, 5,115 irreducible k-points): 2.0 min on 32 vCPUs (Intel Xeon).", "Together these used 2.5 vCPU-hours."]}}